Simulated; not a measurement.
{"material": "amorphous Ti₃₇Hf₃₆Al₂₇ oxide", "family": "amorphous high-κ oxides", "design": {"base": "Hf", "second": "Al", "second_percent": 27, "third": "Ti", "third_percent": 37, "fourth": null, "fourth_percent": 0, "nitrogen": 0}, "nominal_atomic_percent": {"Al": 9.42, "Hf": 12.57, "O": 65.1, "Ti": 12.91}, "method": "One cell of this glass, which learned potentials quenched from the melt and DFT then relaxed. One cell's values scatter about the glass's. Springs kept the hot anions from pairing. So fast a quench leaves more disorder than a real glass has, and the composition may really crystallise or unmix. VASP then calculated the cells in r²SCAN+rVV10 at one k-point, without spin. A cell counts as relaxed if no force is over 0.15 eV/Å. A learned potential proposes how the ions follow a strain or a field, and directions in which it slides are pinned. That can leave one cell's modulus a fifth too high. The moduli are Voigt's averages, an upper bound. Neighbours are counted within 1.32 times the cation's usual distance to its three nearest anions, and their means are over the cations. The mean bond length averages each kind of bond's median. The formation energy is from the elements' crystals and molecules, whose runs had their own cutoff and k-meshes, with no correction. The electrons' responses are plain r²SCAN's. The spectrum is of independent electrons on a finer mesh, with the empty bands raised by HSE06's shift. Tauc's line is fitted where α is 30,000 to 200,000 per cm, and no gap is given where it ends well below the cells' lowest transitions. The index is at 633 nm, from ε∞ in a finite field, with that spectrum's dispersion.", "check_against_measurements": {"summary": "Against measurements on dense films and bulk glasses of oxides and oxynitrides, this method's mean error, and its root-mean-square error in a change, were: density 1% low and 5% (45 cases); Young's modulus 18% low and 21% (29 cases); index 1% high and 3% (34 cases); dielectric constant κ 3% low and 37% (76 cases); Tauc gap 13% low and 23% (31 cases, and 1 with no value). Over amorphous materials of all sorts, they were 1% high and 2% for 50 bond lengths, and 1% high and 13% for 53 coordination numbers. No formation energy or thermal conductivity was compared.", "properties": {"density": {"bar": "met", "least_change_taken_as_resolved": "12%"}, "Young's modulus": {"bar": "missed, with an error in a change of 21% (23% among films), against a bar of 11% and 64% for predicting no change", "least_change_taken_as_resolved": "26%"}, "refractive index": {"bar": "missed, with an error in a change of 4.1% among films, against a bar of 3.5% and 19% for predicting no change", "least_change_taken_as_resolved": "7%"}, "dielectric constant κ": {"bar": "missed, with an error in a change of 37% (45% among films), against a bar of 15% and 90% for predicting no change", "least_change_taken_as_resolved": "57%"}, "Tauc gap": {"bar": "missed, with an error in a change of 23%, against a bar of 9% and 39% for predicting no change", "least_change_taken_as_resolved": "26%"}, "mean bond length": {"bar": "missed, with an error in a change of 2.7% among films, against a bar of 2% and 22% for predicting no change", "least_change_taken_as_resolved": "4%"}, "mean coordination number": {"bar": "missed, with an error in a change of 13% (15% among films), against a bar of 10% and 69% for predicting no change", "least_change_taken_as_resolved": "17%"}}}, "atoms_in_the_cell": {"Al": 10, "Hf": 13, "O": 67, "Ti": 13}, "density_g_per_cm3": 6.122, "youngs_modulus_gpa": 149.443, "mean_coordination": 5.861, "mean_bond_length_angstrom": 1.987, "formation_energy_ev_per_atom": -3.453, "bulk_modulus_gpa": 137.88, "shear_modulus_gpa": 56.635, "failures": [], "structure_from_the_learned_potential": {"cubic_cell_side_angstrom": 10.53, "positions_angstrom": {"Al": [[3.138, 10.044, 0.229], [10.028, 7.599, 0.929], [9.24, 9.787, 9.415], [10.093, 4.253, 3.126], [1.949, 5.853, 1.25], [7.249, 7.205, 2.106], [0.247, 0.341, 0.947], [5.025, 2.222, 7.295], [5.728, 9.577, 2.414], [7.481, 4.226, 0.731]], "Hf": [[7.846, 1.843, 2.64], [2.369, 8.452, 2.683], [4.593, 2.144, 4.091], [4.179, 4.592, 9.723], [5.608, 6.602, 6.845], [2.17, 2.971, 2.364], [1.663, 2.205, 9.453], [5.391, 1.798, 0.419], [0.409, 5.223, 8.834], [9.195, 7.897, 7.071], [9.763, 10.346, 4.102], [3.008, 4.429, 6.751], [7.347, 4.579, 4.22]], "O": [[3.105, 4.443, 1.009], [7.784, 0.391, 4.286], [4.846, 10.45, 10.252], [2.151, 0.154, 9.342], [9.011, 7.469, 2.405], [1.367, 6.589, 4.056], [10.291, 9.542, 7.887], [3.662, 6.098, 5.785], [7.225, 10.35, 6.73], [3.822, 4.101, 3.446], [8.175, 4.182, 9.616], [4.736, 3.92, 7.845], [6.262, 3.066, 3.287], [10.052, 0.954, 9.871], [10.247, 1.044, 5.498], [0.847, 4.694, 2.009], [4.078, 6.283, 8.316], [5.714, 8.542, 8.774], [7.726, 0.144, 9.351], [4.063, 1.916, 2.006], [9.384, 5.99, 7.745], [7.56, 6.073, 0.661], [5.642, 3.988, 0.622], [6.295, 5.825, 2.873], [1.098, 7.366, 1.542], [1.63, 6.18, 7.403], [3.209, 8.404, 10.054], [6.302, 5.164, 5.697], [1.249, 1.944, 0.928], [8.544, 3.902, 2.235], [1.812, 10.053, 1.429], [9.99, 6.296, 10.26], [1.97, 6.11, 9.965], [5.966, 1.788, 8.808], [1.265, 1.64, 7.519], [9.979, 9.26, 0.398], [6.501, 8.492, 1.104], [2.987, 8.538, 4.629], [4.902, 0.08, 4.394], [7.552, 2.305, 0.585], [0.265, 7.591, 5.888], [4.852, 6.344, 0.265], [0.51, 8.965, 3.502], [2.175, 0.126, 5.885], [8.551, 2.207, 7.564], [2.547, 1.703, 3.942], [9.297, 5.513, 4.184], [10.45, 3.346, 9.323], [2.543, 8.608, 7.27], [2.267, 4.046, 8.646], [4.113, 9.177, 1.804], [8.901, 8.718, 4.992], [5.202, 8.51, 6.021], [1.306, 3.78, 5.973], [8.497, 8.1, 8.991], [7.362, 7.56, 6.324], [6.612, 6.014, 8.466], [6.182, 2.217, 5.886], [0.513, 2.89, 3.688], [3.682, 2.489, 9.937], [3.691, 2.631, 5.973], [8.42, 2.852, 4.6], [6.581, 8.483, 3.534], [4.588, 0.389, 7.238], [6.343, 0.633, 2.009], [3.336, 6.576, 2.336], [9.597, 0.742, 2.292]], "Ti": [[8.728, 2.345, 9.342], [2.676, 7.311, 8.661], [6.133, 10.4, 8.51], [4.559, 5.226, 2.201], [10.186, 7.267, 4.08], [8.109, 6.201, 9.368], [1.455, 10.352, 7.599], [6.9, 9.104, 5.278], [7.888, 1.617, 5.963], [5.114, 8.11, 10.445], [2.145, 7.218, 5.647], [1.353, 2.066, 5.397], [3.923, 9.903, 5.791]]}}, "structure_relaxed_by_dft": {"cubic_cell_side_angstrom": 10.514, "positions_angstrom": {"Al": [[3.133, 10.026, 0.236], [10.006, 7.588, 0.934], [9.214, 9.769, 9.395], [10.08, 4.23, 3.124], [1.949, 5.84, 1.262], [7.228, 7.209, 2.111], [0.245, 0.336, 0.942], [5.027, 2.235, 7.272], [5.706, 9.576, 2.423], [7.476, 4.225, 0.726]], "Hf": [[7.84, 1.833, 2.625], [2.367, 8.434, 2.685], [4.601, 2.147, 4.081], [4.166, 4.604, 9.71], [5.59, 6.577, 6.827], [2.174, 2.956, 2.358], [1.674, 2.2, 9.435], [5.389, 1.798, 0.409], [0.397, 5.209, 8.824], [9.167, 7.881, 7.059], [9.746, 10.322, 4.089], [2.994, 4.419, 6.748], [7.345, 4.566, 4.208]], "O": [[3.108, 4.434, 1.022], [7.771, 0.387, 4.274], [4.83, 10.442, 10.234], [2.148, 0.143, 9.327], [8.99, 7.464, 2.407], [1.369, 6.569, 4.063], [10.267, 9.521, 7.88], [3.662, 6.092, 5.791], [7.229, 10.332, 6.708], [3.813, 4.089, 3.461], [8.169, 4.187, 9.592], [4.725, 3.928, 7.83], [6.259, 3.065, 3.264], [10.033, 0.947, 9.852], [10.228, 1.018, 5.504], [0.853, 4.676, 2.015], [4.065, 6.288, 8.31], [5.701, 8.55, 8.754], [7.717, 0.179, 9.322], [4.062, 1.919, 2.0], [9.365, 5.989, 7.733], [7.55, 6.071, 0.666], [5.641, 3.987, 0.619], [6.291, 5.82, 2.871], [1.091, 7.348, 1.55], [1.623, 6.171, 7.393], [3.208, 8.388, 10.049], [6.302, 5.142, 5.69], [1.256, 1.923, 0.918], [8.533, 3.898, 2.224], [1.8, 10.026, 1.43], [9.973, 6.299, 10.237], [1.976, 6.085, 9.962], [5.959, 1.801, 8.787], [1.263, 1.639, 7.51], [9.956, 9.245, 0.396], [6.489, 8.499, 1.096], [2.977, 8.528, 4.631], [4.899, 0.065, 4.369], [7.549, 2.307, 0.575], [0.269, 7.598, 5.88], [4.834, 6.34, 0.281], [0.512, 8.944, 3.505], [2.181, 0.129, 5.884], [8.541, 2.214, 7.544], [2.561, 1.688, 3.937], [9.285, 5.498, 4.173], [10.437, 3.331, 9.325], [2.533, 8.596, 7.271], [2.256, 4.046, 8.634], [4.104, 9.165, 1.802], [8.877, 8.686, 4.973], [5.194, 8.494, 6.011], [1.294, 3.772, 5.964], [8.459, 8.094, 8.972], [7.338, 7.54, 6.31], [6.574, 6.006, 8.468], [6.177, 2.211, 5.857], [0.517, 2.864, 3.682], [3.682, 2.494, 9.918], [3.688, 2.63, 5.961], [8.424, 2.84, 4.574], [6.563, 8.462, 3.521], [4.599, 0.401, 7.217], [6.333, 0.636, 2.0], [3.331, 6.561, 2.348], [9.592, 0.743, 2.288]], "Ti": [[8.71, 2.328, 9.328], [2.661, 7.305, 8.662], [6.118, 10.393, 8.472], [4.555, 5.21, 2.211], [10.167, 7.25, 4.074], [8.079, 6.186, 9.355], [1.443, 10.335, 7.585], [6.896, 9.093, 5.261], [7.896, 1.62, 5.943], [5.115, 8.096, 10.423], [2.131, 7.205, 5.655], [1.354, 2.06, 5.384], [3.923, 9.877, 5.768]]}}, "run_times": ["melt and quench on the learned potential PET-MAD-S 1.6 (with VASP's single points, to correct its pressure), 6 runs (98 to 103 atoms): 3,355 to 3,997 s each on 4 vCPUs (Intel Xeon).", "r²SCAN+rVV10 relaxation in VASP, 6 runs (98 to 103 atoms): 530 to 2,809 s each on 16 vCPUs (AMD EPYC).", "r²SCAN response to a field in VASP, 4 runs (98 to 103 atoms): 1,004 to 3,064 s each on 16 vCPUs (AMD EPYC, Intel Xeon).", "r²SCAN+rVV10 force constants in VASP, 4 runs (98 to 103 atoms): 624 to 1,112 s each on 16 vCPUs (AMD EPYC).", "r²SCAN+rVV10 elastic constants in VASP, 6 runs (98 to 103 atoms): 994 to 2,118 s each on 16 vCPUs (AMD EPYC).", "HSE06 levels in VASP, 4 runs (98 to 103 atoms): 188 to 284 s each on 16 vCPUs (AMD EPYC).", "r²SCAN optical spectrum in VASP, 4 runs (98 to 103 atoms): 661 to 1,071 s each on 16 vCPUs (AMD EPYC, Intel Xeon)."]}